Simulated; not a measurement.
{"formula": "CaMgP2Se6", "space_group": "R3", "property": "Raman spectrum", "method": {"name": "harmonic modes at Γ, from force constants by displacements in r²SCAN+rVV10, and Born charges and Raman tensors by perturbation theory in r²SCAN, with Placzek's formula for a powder's areas at 532 nm and 300 K, off resonance", "program": "The DFT code, with our own scripts for the modes, their symmetries and their areas", "known_error": "In our tests on 40 insulators, half of 110 measured Raman lines were met within 1.4%, and nine in ten within 7%; the line of largest area was the one that is measured strongest in 8 of 10 crystals (whose spectra we took from memory), and no efficiency was set against a measured one."}, "notes": ["Strongest means of largest area. Widths aren't calculated, and a narrow line may stand taller.", "Only a few kinds of bond are examined in naming a mode's motion, so it may also stretch others.", "Polar modes are given at their transverse frequencies, with only the Raman area that is scattered within about 15 cm⁻¹ of those. Their longitudinal and oblique waves scatter at other frequencies, and are left out of the lines, the total and the shares.", "Stability away from Γ wasn't calculated.", "The remaining notes are on the crystal's structure and ground state.", "The gap in r²SCAN+rVV10 is typically 20 to 30% too narrow, by our tests."], "caution": "Some of these results are doubtful; see the notes after them.", "values": {"lines_allowed_by_symmetry": 18, "strongest_line_cm-1": 216, "strongest_line_percent_of_area": 42, "strongest_line_efficiency_1e-9_per_cm_per_sr": 2900, "total_efficiency_1e-9_per_cm_per_sr": 6900, "lines": [{"frequency_cm-1": 39, "symmetry": "A", "area_percent_of_strongest": null, "kinetic_energy_and_motion": "Se 81%; turns P₂Se₆ groups"}, {"frequency_cm-1": 89, "symmetry": "E", "area_percent_of_strongest": 5, "kinetic_energy_and_motion": "Se 93%; turns P₂Se₆ groups"}, {"frequency_cm-1": 103, "symmetry": "A", "area_percent_of_strongest": 10, "kinetic_energy_and_motion": "Se 100%; bends P₂Se₆ groups"}, {"frequency_cm-1": 106, "symmetry": "E", "area_percent_of_strongest": 6, "kinetic_energy_and_motion": "Se 92%; bends P₂Se₆ groups"}, {"frequency_cm-1": 121, "symmetry": "E", "area_percent_of_strongest": 12, "kinetic_energy_and_motion": "Se 93%; bends P₂Se₆ groups"}, {"frequency_cm-1": 143, "symmetry": "A", "area_percent_of_strongest": 33, "kinetic_energy_and_motion": "Se 81%; bends P₂Se₆ groups"}, {"frequency_cm-1": 144, "symmetry": "E", "area_percent_of_strongest": 2, "kinetic_energy_and_motion": "Se 86%; bends P₂Se₆ groups"}, {"frequency_cm-1": 146, "symmetry": "A", "area_percent_of_strongest": 12, "kinetic_energy_and_motion": "Se 64%, P 20%; bends P₂Se₆ groups"}, {"frequency_cm-1": 161, "symmetry": "E", "area_percent_of_strongest": 43, "kinetic_energy_and_motion": "Se 89%; bends P₂Se₆ groups"}, {"frequency_cm-1": 199, "symmetry": "E", "area_percent_of_strongest": 3, "kinetic_energy_and_motion": "Ca 56%, Se 24%, Mg 20%"}, {"frequency_cm-1": 200, "symmetry": "A", "area_percent_of_strongest": "<1", "kinetic_energy_and_motion": "Ca 54%, Se 23%, Mg 22%"}, {"frequency_cm-1": 216, "symmetry": "A", "area_percent_of_strongest": 100, "kinetic_energy_and_motion": "Se 97%"}, {"frequency_cm-1": 222, "symmetry": "E", "area_percent_of_strongest": 6, "kinetic_energy_and_motion": "Mg 67%, Ca 20%; stretches Mg–Se"}, {"frequency_cm-1": 254, "symmetry": "A", "area_percent_of_strongest": "<1", "kinetic_energy_and_motion": "Se 44%, Mg 41%; stretches Mg–Se"}, {"frequency_cm-1": 329, "symmetry": "A", "area_percent_of_strongest": "<1", "kinetic_energy_and_motion": "P 53%, Se 27%, Mg 16%; stretches P–Se symmetrically"}, {"frequency_cm-1": 437, "symmetry": "E", "area_percent_of_strongest": "<1", "kinetic_energy_and_motion": "P 81%, Se 18%; stretches P–Se antisymmetrically"}, {"frequency_cm-1": 449, "symmetry": "E", "area_percent_of_strongest": "<1", "kinetic_energy_and_motion": "P 85%; stretches P–Se antisymmetrically"}, {"frequency_cm-1": 484, "symmetry": "A", "area_percent_of_strongest": 6, "kinetic_energy_and_motion": "P 96%; stretches P–Se symmetrically"}], "optical_modes_by_where_symmetry_allows_them": {"Raman and infrared": "9A + 9E"}, "mean_electronic_permittivity": 5.72}, "structure": {"cell": {"a": 6.579, "c": 20.338}, "sites": [["Ca", "3a", 0, 0, 0], ["Mg", "3a", 0, 0, 0.3408], ["P", "3a", 0, 0, 0.615], ["P", "3a", 0, 0, 0.7251], ["Se", "9b", 0.0044, 0.6327, 0.9175], ["Se", "9b", 0.0228, 0.3397, 0.4236]], "relaxed_in": "r²SCAN+rVV10", "starting_structure": "a calculated one from the Materials Project"}, "ground_state": {"method": "r²SCAN+rVV10", "program": "dft", "energy_above_hull_meV_per_atom": 28, "magnetic_order": "none"}, "notes_on_the_results": {"notes": ["Its lines under 50 cm⁻¹ aren't counted among the strongest, in the shares or in the efficiencies. They lie close to the laser's own line, and their areas go nearly as the inverse square of an unsure frequency. As calculated, and in percent of the strongest line above 50 cm⁻¹, the area is 13 at 39 cm⁻¹.", "In the vibration at 216 cm⁻¹, with the largest move of an atom taken as 0.1 Å, the first-order changes of length include +0.08 Å for P–Se (2.20 Å long), +0.10 Å for P–P (2.24 Å long), −0.05 to −0.03 Å for Mg–Se (2.74 to 2.76 Å long) and −0.04 to −0.02 Å for Ca–Se (2.95 to 2.96 Å long).", "For the three strongest lines above 50 cm⁻¹, the sites with at least 15% of the kinetic energy are: Se2 (49%) and Se1 (48%) in the A line at 216 cm⁻¹; Se1 (45%) and Se2 (44%) in the E line at 161 cm⁻¹; Se2 (45%) and Se1 (36%) in the A line at 143 cm⁻¹. An element's sites are numbered in the structure's order.", "With a least direct gap of only 2.48 eV in r²SCAN+rVV10, the Raman strengths are rough, and in our test a gap of 1.2 eV gave ZnO the wrong strongest line. They grow fast as a gap narrows, so any error in the gap shows in them, and a laser of 2.33 eV that is near the real gap, or above it, gives other strengths, by resonance."]}, "run_times": {"this_property": ["r²SCAN+rVV10 finite-difference Γ-point phonons with their ground state (10 atoms, 4×4×4 k-mesh): 77 s on 16 vCPUs (AMD EPYC).", "r²SCAN DFPT permittivity and Born charges with their ground state (10 atoms, 4×4×4 k-mesh, further k-points of its own for the field's response): 15 s on 16 vCPUs (AMD EPYC).", "r²SCAN DFPT Raman tensors and χ⁽²⁾ with their ground state (10 atoms, 4×4×4 k-mesh, further k-points of its own for the field's response): 3.8 min on 16 vCPUs (Intel Xeon).", "Together these used 86 vCPU-minutes."]}}